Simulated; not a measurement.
{"material": "amorphous SiO₂/largely crystalline HfO₂ with an oxide layer of 75% Ce and 25% Nb", "family": "dipole layers between amorphous silica and largely crystalline hafnia", "design": {"dopant": "Nb", "codopant": "Ce", "share": 75}, "added_cations_1e14_per_cm2": {"Ce": 5.44, "Nb": 1.81}, "method": "Learned potentials made this structure. NEP89 quenched the two films, and PET-MAD relaxed them, and then, with every mass set to 25 u, melted the middle of the stack at 5000 K, held it at 3200 K for 4.5 ps, cooled it to 1400 K in 9 ps and then to 100 K, and relaxed it. r²SCAN at 500 eV (PAW, Γ point, dipole correction) then relaxed it for up to 12 steps, towards 0.12 eV/Å. Atoms tagged 0 stayed where the potentials put them, and those tagged 2 moved as one body. The undoped stacks' and crystalline oxides' values were calculated beforehand in the DFT code, with the same PAW files. A threshold shift is the vacuum step of a blank, which is the same stack with a layer of HfO₂, less this stack's.", "check_against_measurements": "This method missed its check: for six elements, differences between mean shifts were 0.32 V off, where 0.25 was allowed and predicting no change gives 0.44. That supports a large change's direction, and not its size. The other quantities are unchecked. No measured shift was compared for Ce. No measured shift was compared for Nb.", "limits": "There is no silicon channel, gate metal or fixed charge, and the layer was put at the interface by hand. The potentials have no explicit long-range electrostatics. PET-MAD's energies favour large dipoles more than r²SCAN's do, so it probably exaggerates differences between layers. The slab's free faces can set its gap. The melt's height is fixed by an assumed volume for each oxide, which the added thickness mostly repeats.", "note": "This is one small glass. Its step scatters from glass to glass by 0.6 to 1.2 V, depending on the layer, so only the mean of many is a prediction. A state's shares are as the DFT code divides it among the atoms, and another division would give other shares.", "zero_of_the_shifts": "The blank only adds HfO₂ to HfO₂, which should shift nothing, yet its vacuum step lies 0.26 ± 0.05 V from that of the stack with no layer, for an unknown cause. So the zero of these shifts is unsure by about that much, and those from the blank were mostly more negative than the measured ones.", "threshold_shift_of_all_cells_V": {"mean": -0.548, "standard_error": 0.058, "cells": 121, "mean_from_the_stack_with_no_layer": -0.285}, "r2SCAN": {"vacuum_step_hafnia_less_silica_eV": -1.083, "slab_gap_eV": 1.369, "highest_filled_state_shares": {"O": 0.95, "Si": 0.0, "Hf": 0.04, "Nb": 0.0, "Ce": 0.0}, "lowest_empty_state_shares": {"O": 0.03, "Si": 0.0, "Hf": 0.0, "Nb": 0.0, "Ce": 0.96}, "threshold_shift_V": -0.019, "largest_force_left_eV_per_angstrom": 0.091, "dopants": {"Ce": {"effective_coordination_number": 4.79, "oxygen_bond_angstrom": 2.235, "share_of_its_oxygens_on_Si": 0.52, "share_of_its_oxygens_on_Hf": 0.43}, "Nb": {"effective_coordination_number": 6.36, "oxygen_bond_angstrom": 2.018, "share_of_its_oxygens_on_Si": 0.0, "share_of_its_oxygens_on_Hf": 1.0}}, "Si_O_Si_bridges": 41, "oxygens_on_one_Si": 14, "O_O_bonds": 0}, "structure_from_the_learned_potentials": {"cell_angstrom": [10.5, 10.5, 29.0], "elements": "O Si O Si O O Si Si O Si O Si O O O O Si O O O O Si Si O O O Si O O O O O Si O O O O Si O O O O Si O O Si Si Si O O O Si O O Si O O O O O O Si Si O O O O O Si Si Si Si O O O O O Hf O Hf O Hf O O O O Hf O O O Hf O O O Hf Hf O O O O O Hf O O O Hf O O O O O Hf Hf Hf Hf Hf Hf O O Hf O O O O Hf Hf O Hf O O Hf O Hf O O O O Hf Hf Hf O O O O Nb O O O O O O O Ce O Ce O Nb Ce O O O O Ce O O O Ce O Ce", "tags": "1100011110000011101010000110011010101000100101000000110010011111111111001212111211112212122112111112212212221221121221222122121222221111221212111111111111111111111111111", "positions_angstrom": [[7.227, 3.816, 12.536], [5.765, 0.836, 9.726], [5.775, 4.204, 5.348], [0.482, 7.724, 5.992], [7.397, 4.171, 7.358], [2.606, 3.627, 9.742], [9.294, 9.896, 14.997], [4.559, 7.843, 11.661], [3.158, 3.192, 12.135], [7.151, 4.893, 5.911], [1.87, 5.605, 8.227], [2.647, 4.184, 8.237], [4.549, 8.046, 6.249], [10.038, 4.964, 7.223], [6.608, 2.207, 9.344], [7.159, 5.113, 10.071], [6.458, 6.495, 9.612], [0.224, 9.252, 5.447], [7.622, 7.637, 9.471], [6.677, 8.81, 7.362], [5.275, 0.994, 11.256], [1.114, 0.074, 5.9], [10.056, 5.0, 5.592], [2.691, 8.866, 8.153], [0.391, 0.531, 7.268], [1.1, 4.812, 11.626], [1.892, 3.501, 11.187], [0.072, 7.45, 7.567], [1.223, 1.496, 5.119], [10.349, 6.152, 9.79], [0.809, 2.266, 11.346], [8.544, 4.627, 5.087], [3.323, 9.803, 9.36], [0.797, 4.043, 5.111], [5.494, 4.514, 16.495], [3.434, 2.932, 5.403], [6.878, 10.148, 9.692], [5.918, 7.465, 6.88], [4.088, 4.281, 7.502], [10.306, 6.548, 5.109], [4.509, 1.682, 13.635], [8.363, 1.619, 7.453], [0.286, 5.98, 8.248], [9.082, 3.476, 10.556], [2.669, 10.062, 5.953], [8.049, 4.5, 11.305], [9.507, 0.617, 8.075], [7.537, 9.067, 8.708], [5.611, 6.534, 8.173], [2.092, 7.518, 5.94], [8.942, 9.605, 8.18], [4.738, 3.371, 6.305], [8.773, 10.314, 16.544], [9.83, 1.152, 9.551], [7.131, 2.637, 7.843], [1.788, 3.089, 7.365], [9.024, 5.669, 11.943], [5.706, 2.26, 7.076], [6.842, 6.506, 5.943], [3.549, 4.155, 14.643], [4.513, 0.304, 8.806], [9.727, 2.018, 10.894], [3.373, 2.858, 13.761], [5.497, 6.826, 10.85], [9.917, 5.726, 17.906], [4.007, 8.918, 10.557], [2.208, 6.901, 14.589], [2.287, 0.19, 10.217], [2.064, 7.554, 13.106], [0.029, 5.999, 11.412], [1.808, 2.898, 5.727], [3.081, 8.616, 6.587], [10.176, 4.657, 14.946], [1.898, 8.936, 23.909], [5.425, 2.781, 20.115], [5.398, 8.934, 23.905], [7.167, 0.156, 18.394], [0.036, 6.65, 19.677], [7.909, 6.508, 15.172], [3.649, 2.537, 23.471], [0.318, 0.19, 18.38], [3.747, 1.428, 19.757], [7.859, 9.829, 14.165], [3.92, 2.875, 18.219], [3.651, 4.006, 22.08], [7.15, 4.005, 22.089], [7.037, 1.48, 19.865], [1.907, 6.494, 23.853], [1.887, 2.575, 16.691], [0.148, 4.009, 22.092], [7.147, 2.532, 23.475], [1.814, 7.973, 20.18], [5.38, 0.198, 20.288], [8.897, 6.492, 23.86], [3.879, 5.748, 15.847], [0.186, 1.647, 19.783], [3.91, 5.406, 18.168], [1.951, 5.379, 16.699], [1.833, 5.404, 19.937], [1.902, 3.685, 23.901], [7.152, 1.28, 21.889], [7.224, 1.194, 16.57], [3.656, 6.535, 21.894], [0.14, 1.283, 21.894], [8.722, 2.898, 16.586], [5.401, 5.124, 22.377], [0.146, 9.255, 22.095], [7.151, 6.533, 21.898], [8.785, 2.603, 19.835], [3.646, 9.255, 22.088], [8.896, 3.684, 23.908], [8.814, 4.002, 18.342], [3.572, 6.737, 19.741], [3.649, 7.786, 23.481], [2.131, 3.922, 18.206], [0.148, 7.788, 23.488], [8.898, 5.125, 22.384], [1.944, 0.093, 20.291], [5.399, 1.241, 23.841], [7.148, 7.785, 23.485], [3.647, 1.28, 21.889], [8.932, 0.108, 20.23], [7.15, 9.252, 22.09], [5.399, 6.491, 23.854], [8.91, 9.428, 18.538], [0.146, 2.537, 23.479], [5.318, 7.85, 19.657], [5.399, 10.368, 22.372], [0.15, 6.536, 21.903], [8.896, 8.936, 23.913], [1.896, 10.372, 22.377], [5.395, 3.683, 23.901], [7.153, 6.827, 19.687], [7.105, 5.238, 18.406], [4.932, 7.607, 16.406], [2.029, 2.57, 19.91], [1.896, 1.245, 23.845], [8.896, 10.372, 22.378], [5.207, 9.013, 17.861], [1.901, 5.125, 22.379], [5.325, 5.369, 20.209], [8.894, 1.242, 23.852], [0.199, 3.255, 18.435], [3.208, 8.052, 18.156], [5.416, 4.122, 18.589], [5.45, 6.105, 14.382], [2.195, 9.191, 13.113], [8.908, 7.906, 19.955], [8.956, 5.354, 20.243], [7.253, 8.159, 18.069], [0.273, 8.212, 18.159], [6.747, 2.642, 18.052], [2.905, 0.443, 12.274], [3.295, 6.992, 12.196], [6.793, 1.368, 12.902], [8.738, 1.336, 11.972], [1.85, 9.318, 18.811], [6.354, 8.124, 14.772], [5.298, 8.654, 12.857], [0.653, 7.2, 12.308], [6.871, 2.198, 14.827], [10.117, 0.708, 14.56], [7.049, 4.656, 14.873], [3.545, 10.44, 18.314], [10.056, 8.482, 15.134], [5.876, 10.136, 16.247], [0.128, 6.461, 15.804], [2.025, 1.957, 13.969], [0.332, 2.526, 15.487]]}, "structure_after_r2SCAN": {"cell_angstrom": [10.5, 10.5, 29.0], "elements": "O Si O Si O O Si Si O Si O Si O O O O Si O O O O Si Si O O O Si O O O O O Si O O O O Si O O O O Si O O Si Si Si O O O Si O O Si O O O O O O Si Si O O O O O Si Si Si Si O O O O O Hf O Hf O Hf O O O O Hf O O O Hf O O O Hf Hf O O O O O Hf O O O Hf O O O O O Hf Hf Hf Hf Hf Hf O O Hf O O O O Hf Hf O Hf O O Hf O Hf O O O O Hf Hf Hf O O O O Nb O O O O O O O Ce O Ce O Nb Ce O O O O Ce O O O Ce O Ce", "tags": "1100011110000011101010000110011010101000100101000000110010011111111111001212111211112212122112111112212212221221121221222122121222221111221212111111111111111111111111111", "positions_angstrom": [[7.136, 3.753, 12.378], [5.739, 0.832, 9.675], [5.775, 4.204, 5.348], [0.482, 7.724, 5.992], [7.397, 4.171, 7.358], [2.626, 3.626, 9.737], [9.152, 9.721, 14.733], [4.469, 7.822, 11.595], [3.156, 3.14, 12.114], [7.151, 4.893, 5.911], [1.87, 5.605, 8.227], [2.647, 4.184, 8.237], [4.549, 8.046, 6.249], [10.038, 4.964, 7.223], [6.594, 2.208, 9.341], [7.127, 5.108, 10.004], [6.444, 6.512, 9.61], [0.224, 9.252, 5.447], [7.611, 7.647, 9.486], [6.677, 8.81, 7.362], [5.234, 0.968, 11.204], [1.114, 0.074, 5.9], [10.056, 5.0, 5.592], [2.691, 8.866, 8.153], [0.391, 0.531, 7.268], [1.097, 4.787, 11.636], [1.904, 3.48, 11.168], [0.072, 7.45, 7.567], [1.223, 1.496, 5.119], [10.303, 6.1, 9.77], [0.79, 2.296, 11.312], [8.544, 4.627, 5.087], [3.314, 9.825, 9.322], [0.797, 4.043, 5.111], [5.304, 4.441, 16.254], [3.434, 2.932, 5.403], [6.86, 10.156, 9.676], [5.918, 7.465, 6.88], [4.088, 4.281, 7.502], [10.306, 6.548, 5.109], [4.588, 1.696, 13.627], [8.363, 1.619, 7.453], [0.286, 5.98, 8.248], [9.041, 3.442, 10.429], [2.669, 10.062, 5.953], [8.009, 4.447, 11.197], [9.507, 0.617, 8.075], [7.537, 9.067, 8.708], [5.611, 6.534, 8.173], [2.092, 7.518, 5.94], [8.942, 9.605, 8.18], [4.738, 3.371, 6.305], [8.581, 9.939, 16.279], [9.848, 1.11, 9.552], [7.131, 2.637, 7.843], [1.788, 3.089, 7.365], [8.987, 5.565, 11.908], [5.706, 2.26, 7.076], [6.842, 6.506, 5.943], [3.294, 4.039, 14.602], [4.495, 0.322, 8.745], [9.745, 2.031, 10.846], [3.335, 2.742, 13.713], [5.527, 6.837, 10.899], [9.618, 5.599, 17.64], [4.027, 8.88, 10.441], [2.121, 6.792, 14.463], [2.34, 0.189, 10.267], [1.969, 7.49, 13.009], [-0.016, 5.931, 11.374], [1.808, 2.898, 5.727], [3.081, 8.616, 6.587], [9.483, 4.512, 14.892], [1.665, 8.743, 23.626], [5.213, 2.593, 19.78], [5.165, 8.741, 23.622], [7.033, 0.052, 18.113], [-0.192, 6.468, 19.418], [7.694, 6.604, 15.102], [3.416, 2.343, 23.188], [0.082, 0.026, 18.152], [3.533, 1.286, 19.458], [7.7, 9.889, 13.923], [3.686, 2.747, 17.903], [3.418, 3.813, 21.797], [6.918, 3.812, 21.806], [6.824, 1.331, 19.603], [1.674, 6.3, 23.57], [1.397, 2.443, 16.56], [-0.085, 3.816, 21.809], [6.915, 2.339, 23.192], [1.549, 7.817, 19.904], [5.159, -0.025, 19.934], [8.665, 6.299, 23.577], [3.627, 5.719, 15.678], [-0.045, 1.511, 19.547], [3.652, 5.286, 17.881], [1.629, 5.245, 16.472], [1.636, 5.253, 19.696], [1.669, 3.491, 23.618], [6.919, 1.086, 21.606], [7.223, 1.058, 16.343], [3.424, 6.341, 21.612], [-0.092, 1.09, 21.611], [8.879, 2.301, 16.639], [5.168, 4.93, 22.094], [-0.087, 9.061, 21.812], [6.918, 6.339, 21.615], [8.532, 2.443, 19.655], [3.414, 9.061, 21.805], [8.663, 3.49, 23.626], [8.595, 3.806, 18.15], [3.329, 6.59, 19.486], [3.417, 7.592, 23.199], [1.884, 3.802, 17.989], [-0.085, 7.594, 23.206], [8.665, 4.931, 22.102], [1.728, -0.085, 20.019], [5.167, 1.047, 23.558], [6.916, 7.591, 23.202], [3.414, 1.086, 21.606], [8.707, -0.06, 19.978], [6.918, 9.058, 21.808], [5.167, 6.297, 23.572], [8.712, 9.245, 18.313], [-0.086, 2.343, 23.196], [5.084, 7.674, 19.439], [5.166, 10.175, 22.089], [-0.082, 6.342, 21.62], [8.663, 8.742, 23.63], [1.664, 10.178, 22.095], [5.163, 3.489, 23.619], [6.939, 6.656, 19.434], [6.908, 5.098, 18.13], [4.736, 7.518, 16.273], [1.846, 2.375, 19.648], [1.664, 1.051, 23.563], [8.664, 10.178, 22.096], [4.965, 8.94, 17.762], [1.668, 4.932, 22.096], [5.092, 5.176, 19.902], [8.662, 1.048, 23.569], [-0.013, 3.32, 18.53], [2.992, 7.92, 17.927], [5.196, 3.987, 18.266], [5.264, 6.087, 14.199], [2.098, 9.114, 13.069], [8.716, 7.727, 19.709], [8.708, 5.181, 19.97], [7.01, 8.045, 17.89], [0.05, 8.032, 17.854], [6.63, 2.564, 17.734], [3.098, 0.254, 12.304], [3.174, 6.962, 12.034], [6.82, 1.388, 12.795], [8.814, 1.394, 11.988], [1.601, 9.181, 18.546], [6.139, 8.171, 14.741], [5.001, 8.764, 12.806], [0.547, 7.164, 12.246], [6.978, 2.255, 14.703], [10.039, 0.515, 14.41], [6.892, 4.732, 14.673], [3.279, 10.32, 18.014], [9.897, 8.304, 14.705], [5.71, 9.981, 16.038], [-0.193, 6.342, 15.645], [2.084, 1.698, 13.862], [0.105, 2.436, 15.086]]}, "run_times": ["melt and quench of 2 cells with the learned potential PET-MAD, 64 runs (169 atoms): 2,095 to 5,695 s each on 4 vCPUs (AMD EPYC, Intel Xeon).", "r²SCAN relaxation, 127 runs (169 atoms): 546 to 6,864 s each on 16 vCPUs (AMD EPYC, Intel Xeon).", "HSE06 single point, 4 runs (169 atoms): 672 to 1,962 s each on 16 vCPUs (AMD EPYC, Intel Xeon).", "r²SCAN relaxation, with no result as it passed its time limit: 21,604 s on 16 vCPUs (Intel Xeon)."]}